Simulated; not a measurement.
{"formula": "FrUI6", "space_group": "C2", "property": "magnetic ground state among collinear orders", "method": {"name": "r²SCAN+U (U = 1 eV on uranium)", "program": "dft", "known_error": "On oxides and halides of Ce and uranium we have tested it on only two measured magnets, which are too few to give its error."}, "notes": ["The moments are spins alone, and a site's is that within a sphere whose radius is about 0.4 of its atom's shortest bond.", "A label such as I2 counts that element's sites, in the structure's order.", "The values with spin–orbit coupling rest on a further run, with no atom moved and the spins started along c. All the others leave it out. A small change in an actinide's spin doesn't show that the coupling matters little.", "Nearly all the compounds of Fr from which the hull is built are copies of like elements' compounds, so a missing competing phase is likelier than usual.", "The moments on uranium are the spins alone, without the orbital moment, which opposes the spin and is usually as large or larger. The real moments on uranium, and their order, may be quite different, or they may vanish.", "In our tests on UO₂, CeO₂ and CeF₃, the gap in r²SCAN+U was about 1 to 3 eV too narrow (against the measured gaps in Chen and Kaltsoyannis, J. Phys. Chem. C 126, 11426, 2022; Lukens et al., Chemical Science, 2023; and Itoh et al., Journal of Luminescence, 2009)."], "caution": "Some of these results are doubtful; see the notes after them.", "values": {"magnetic_order": "antiferromagnetic", "kind_of_order_is_decided_in_this_method": true, "net_moment_μB_per_formula_unit": 0.0, "site_moments_μB": {"U": [1.55, -1.55], "I2": [0.08, -0.08], "I3": [0.08, -0.08], "I1": [0.07, -0.07]}, "with_spin_orbit": {"sizes_of_spin_moments_μB": {"U": 1.4}}, "without_it_on_the_same_k_points": {"sizes_of_spin_moments_μB": {"U": 1.55}}, "list_of_orders": [{"order": "the ground state's order (spins opposed in all of the U–U pairs at 7.41 Å, none at 7.75 Å and half at 8.60 Å)", "energy_meV_per_magnetic_atom": -3.0}, {"order": "spins opposed in none of the U–U pairs at 7.41 Å, all at 7.75 Å and all at 8.60 Å", "energy_meV_per_magnetic_atom": -2.7}, {"order": "spins opposed in all of the U–U pairs at 7.41 Å, all at 7.75 Å and half at 8.60 Å", "energy_meV_per_magnetic_atom": -2.5}, {"order": "spins opposed in none of the U–U pairs at 7.41 Å, all at 7.75 Å and none at 8.60 Å", "energy_meV_per_magnetic_atom": -2.0}, {"order": "parallel spins", "energy_meV_per_magnetic_atom": 0}]}, "structure": {"cell": {"a": 7.409, "b": 15.518, "c": 7.753, "beta": 97.08}, "sites": [["Fr", "2a", 0, 0, 0], ["U", "2b", 0, 0.2798, 0.5], ["I", "4c", 0.2774, -0.0845, 0.6316], ["I", "4c", 0.2355, 0.1499, 0.3683], ["I", "4c", 0.2372, 0.2753, 0.8342]], "relaxed_in": "r²SCAN+U (U = 1 eV on uranium)", "starting_structure": "a guess, made by putting other elements into another crystal's structure, with its cell estimated from like compounds, by learned potentials and a fit to DFT's volumes"}, "ground_state": {"method": "r²SCAN+U", "program": "dft", "energy_above_hull_meV_per_atom": 53}, "notes_on_the_results": {"notes": ["By their coarse meshes of k-points, the list's energies can be several meV off.", "The crystal's relaxation moved far from the starting structure.", "Another structure of this formula, one built by analogy with a form of CsUI₆, in space group C2/m, lies 25 meV per atom below the crystal.", "Spins are opposed in all of the U–U pairs at 7.41 Å and in none at 7.75 Å. The spins form alternating (110) layers, 6.6 Å apart. With its spins parallel, the net moment is 1.00 μB per formula unit, which counts the spin outside the spheres too.", "This is the lowest state found from 11 collinear starts. The list's distances and energies, per U, are from rougher runs with fewer k-points, on the structure relaxed from parallel spins. With the full k-points, and relaxed only where that promised a gain, this state lies 2.7 meV per U below parallel spins. Relaxing this order promised next to no gain, so its structure is the one to which the parallel start relaxed. The list leaves out further states, from −1.2 up.", "The electrons with a U may settle in several states, and this is the lowest that a search found in this cell."]}}